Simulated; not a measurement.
{"formula": "CaAlF5", "space_group": "P2_1/c", "property": "Seebeck coefficient against doping and temperature", "of": {"carriers": "holes"}, "method": {"name": "Boltzmann equation at a constant relaxation time, on HSE06's bands with spin–orbit coupling, as our own script fitted them to its levels and r²SCAN's", "program": "The DFT code and BoltzTraP2 26.3.1", "known_error": "In our only tests with gaps over 1 eV in r²SCAN, on three oxides and TiCoSb, whose gaps reach 2.2 eV, it fell short of all 14 measured coefficients, typically by a third. Our checks add no k-points between the lines that a note describes, so a value can occasionally be off by several times what they show, above all where many bands cross near an edge, as in a supercell."}, "notes": ["Each mass is that of one parabolic band with as many holes and the same conductivity or Seebeck coefficient.", "The values without an axis are for grains of all orientations side by side. In so low a symmetry the axes are the conductivity's principal ones, which are found anew at each doping and temperature.", "While one sign of carrier conducts, the coefficient depends on how the relaxation time changes with energy, and not on its length. The second set of values has scattering in proportion to the density of states, which in doped crystals missed measurements by more, nearly always falling short, and sometimes had the wrong sign.", "Doping only moves the Fermi level in the static crystal's bands, which is crude at 10²¹ per cm³. Phonon drag and polarons are left out, and whether the crystal can be so doped or so heated isn't calculated.", "The remaining notes are on the crystal's structure and ground state.", "The gap of a halide in r²SCAN is typically 25 to 35% too narrow, by our tests."], "caution": "Some of these results are doubtful; see the notes after them.", "values": {"net_doping_per_cm3": [1e+18, 1e+19, 1e+20, 1e+21], "seebeck_coefficient_microvolt_per_K": {"300 K": [801, 602, 405, 212], "600 K": [848, 649, 451, 251], "900 K": [861, 662, 464, 263]}, "seebeck_coefficient_with_scattering_by_density_of_states_microvolt_per_K": {"300 K": [746, 548, 351, 166], "600 K": [828, 630, 432, 235], "900 K": [854, 655, 457, 258]}, "seebeck_coefficient_by_axis_microvolt_per_K": {"best conducting": {"300 K": [801, 603, 405, 211], "600 K": [845, 646, 448, 248], "900 K": [858, 659, 461, 260]}, "second": {"300 K": [789, 591, 394, 207], "600 K": [856, 657, 459, 261], "900 K": [870, 671, 473, 273]}, "third": {"300 K": [815, 616, 418, 224], "600 K": [853, 654, 456, 256], "900 K": [867, 668, 470, 269]}}, "conductivity_over_relaxation_time_1e18_per_ohm_m_s": {"300 K": [0.0019, 0.019, 0.19, 1.8], "600 K": [0.0012, 0.012, 0.12, 1.2], "900 K": [0.00091, 0.0091, 0.09, 0.87]}, "conductivity_over_relaxation_time_by_axis_1e18_per_ohm_m_s": {"best conducting": {"300 K": [0.0042, 0.042, 0.42, 3.9], "600 K": [0.0027, 0.027, 0.27, 2.5], "900 K": [0.0019, 0.019, 0.19, 1.8]}, "second": {"300 K": [0.00099, 0.0098, 0.097, 0.86], "600 K": [0.00063, 0.0063, 0.063, 0.6], "900 K": [0.00048, 0.0048, 0.048, 0.47]}, "third": {"300 K": [0.00058, 0.0058, 0.058, 0.55], "600 K": [0.0004, 0.004, 0.04, 0.39], "900 K": [0.0003, 0.003, 0.03, 0.29]}}, "fermi_level_below_the_valence_band_top_eV": {"300 K": [-0.18, -0.12, -0.06, 0.0], "600 K": [-0.42, -0.3, -0.19, -0.06], "900 K": [-0.67, -0.5, -0.32, -0.13]}, "conductivity_mass_in_electron_masses": {"300 K": [15, 15, 15, 16], "600 K": [23, 23, 23, 24], "900 K": [31, 31, 31, 32]}, "seebeck_mass_in_electron_masses": {"300 K": [11, 11, 11, 11], "600 K": [7.8, 7.8, 7.7, 7.4], "900 K": [5.7, 5.7, 5.7, 5.4]}, "highest_power_factor_over_relaxation_time_1e10_W_per_m_K2_s": {"300 K": 7.9, "600 K": 7.4, "900 K": 6.0}, "doping_at_that_power_factor_per_cm3": {"300 K": 1e+21, "600 K": 1e+21, "900 K": 1e+21}, "seebeck_coefficient_at_that_power_factor_microvolt_per_K": {"300 K": 212, "600 K": 251, "900 K": 263}, "gap_of_these_bands_eV": 9.64}, "structure": {"cell": {"a": 5.334, "b": 9.83, "c": 7.305, "beta": 109.8}, "sites": [["Ca", "4e", 0.0297, 0.0199, 0.2552], ["Al", "4e", 0.3952, 0.247, 0.5996], ["F", "4e", 0.1182, 0.1265, 0.5562], ["F", "4e", 0.1518, 0.1184, 0.0089], ["F", "4e", 0.3418, 0.6383, 0.3616], ["F", "4e", 0.3634, 0.212, 0.341], ["F", "4e", 0.3879, 0.6092, 0.8159]], "relaxed_in": "r²SCAN", "starting_structure": "a calculated one from the Materials Project"}, "ground_state": {"method": "r²SCAN", "program": "dft", "energy_above_hull_meV_per_atom": 7, "magnetic_order": "none"}, "notes_on_the_results": {"notes": ["The holes are so heavy that they may hop rather than move in bands, which the calculation assumes.", "The bands are r²SCAN's, corrected by a fit to HSE06's own levels at 37 k-points. Near the edges the fit misses a point that is left out of it by about 2 meV, on average.", "The bands have a gap of 9.64 eV, against a gap of 8.22 eV in r²SCAN with spin–orbit coupling.", "Within 0.3 eV of their top, the valence bands have maxima at Γ (one valley), at the zone-boundary point k = (0, 0.5, 0) (one valley, 0.03 eV lower), at Γ (one valley, 0.06 eV lower) and at the zone-boundary point k = (0, 0.5, 0.5) (one valley, 0.11 eV lower). Here k is in the reciprocal axes of the conventional cell. Valleys with a barrier of under 15 meV between them count as one. Where two bands cross, the interpolation can make the crossing look like a valley.", "The sums count the calculated bands' states within 1.2 eV of the band edges, with BoltzTraP2's limit on the Fermi function's argument (fd._FD_XMAX) set to 60. For the second set, our script finds the mean squared velocity at each energy in bins of 0.005 meV, on up to eight randomly shifted k-meshes.", "BoltzTraP2 interpolated the bands from 271 k-points that symmetry leaves distinct, and misses further points near the edges by about 1 meV. The crystal's lattice planes lie up to 9.8 Å apart, so each k-point near a band edge was put on a line of 12 across the zone, at right angles to those planes. As a check, the sums were repeated with lines of half as many, and with a Fourier series that is smoother from one line to the next, each time with other random shifts. That changes the given tables of Seebeck coefficients and conductivities by 4% or less, with a coefficient's size taken as at least 86 μV/K and at most 500.", "The highest power factor is sought among the dopings of 10¹⁷ to 10²¹ per cm³ that give the coefficient the carriers' own sign, and leave the Fermi level within 0.5 eV of the gap. At 300, 600 and 900 K it is still rising at one of those limits."]}, "run_times": {"this_property": ["r²SCAN+SOC single point with band energies, 4 runs (28 atoms, 36 k-points): from 26 s (bands at 7 k-points) to 86 s (bands at 71 k-points) on 16 vCPUs (AMD EPYC), summing to 3.1 min.", "Gaussian-process model of a hybrid's correction to the bands, 3 runs: 1 s each on 4 vCPUs (AMD EPYC), summing to 3 s.", "HSE06+SOC single point with band energies, 4 runs (28 atoms, 12 k-points, light settings): from 58 s to 99 s (both of those: bands at 9 k-points) on 32 vCPUs (AMD EPYC), summing to 5.2 min.", "r²SCAN+SOC single point with band energies, 3 runs (28 atoms, 36 k-points): from 72 s (bands at 62 k-points) to 4.4 min (bands at 63 k-points) on 16 vCPUs (Intel Xeon), summing to 7.7 min.", "BoltzTraP2, band interpolation and Boltzmann transport, 3 runs (28 atoms, 23 bands): from 56 s to 65 s (both of those: 271 irreducible k-points) on 4 vCPUs (AMD EPYC), summing to 3.0 min.", "BoltzTraP2, band interpolation and search for valleys (28 atoms, 23 bands, 89 irreducible k-points): 5 s on 4 vCPUs (AMD EPYC).", "Together these used 5.9 vCPU-hours."]}}